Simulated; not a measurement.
{"formula": "MgMo6Te6", "space_group": "C2/m", "property": "band gap", "method": {"name": "HSE06, without phonons or spin–orbit coupling, but for the values that name the coupling", "program": "dft", "known_error": "In our tests HSE06 closed several narrow gaps, of up to 0.3 eV, and an optical one of 0.75 eV. A zero can also be false where the real crystal has a lower symmetry."}, "notes": ["The calculation keeps the crystal's symmetry, so it could miss a gap that needs orbitals or charges to order, or atoms to pair."], "values": {"band_gap_eV": 0.0, "band_gap_with_spin_orbit_eV": 0.0}, "structure": {"cell": {"a": 17.92, "b": 4.55, "c": 9.359, "beta": 120.63}, "sites": [["Mg", "2a", 0, 0, 0], ["Mo", "4i", 0.1529, 0, 0.378], ["Mo", "4i", 0.2861, 0, 0.6871], ["Mo", "4i", 0.3125, 0, 0.4351], ["Te", "4i", 0.1192, 0, 0.6399], ["Te", "4i", 0.1783, 0, 0.0966], ["Te", "4i", 0.4641, 0, 0.7526]], "relaxed_in": "r²SCAN+rVV10", "starting_structure": "a guess, made by putting other elements into another crystal's structure, and relaxing or resizing it with learned potentials"}, "ground_state": {"method": "r²SCAN+rVV10", "program": "dft", "energy_above_hull_meV_per_atom": 0, "band_gap_eV": 0.0, "band_gap_with_spin_orbit_eV": 0.0, "magnetic_order": "none"}, "notes_on_the_results": {"notes": ["The valence and conduction bands overlap, by at least 0.15 eV.", "When HSE06 is made self-consistent with spin–orbit coupling, any gap is still under 0.05 eV."]}, "run_times": {"this_property": ["HSE06 single point with band energies (13 atoms, 48 k-points, bands at 6 k-points): 55 s on 16 vCPUs (AMD EPYC).", "HSE06 single point (13 atoms, 48 k-points): 39 s on 16 vCPUs (AMD EPYC).", "HSE06+SOC single point with band energies (13 atoms, 48 k-points, bands at 1 k-point): 3.6 min on 32 vCPUs (AMD EPYC).", "Together these used 2.3 vCPU-hours."]}}